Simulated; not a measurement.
{"formula": "CaTi2O4", "space_group": "Cmcm", "property": "barrier to an ion's migration", "of": {"ion": "O", "charge": -2, "mechanism": "vacancy", "path": "the easiest"}, "method": {"name": "r²SCAN+U (U = 1.4 eV on Ti) in a supercell, on paths from nudged elastic bands in the learned potential PET-OMat", "program": "The DFT code, with UPET 0.3.1 and ASE 3.30 for the paths", "known_error": "For doubly charged ions in magnets we have compared only two barriers with measurements, and r²SCAN+U was within the measured range for Co in CoO, and 0.4 eV above it for Ni in NiO, where half of that came from a saddle that ended in a higher electronic state."}, "notes": ["Those differ slightly, which adds to the error of any difference between the runs, and can by itself fail a check.", "The search ran in the learned potential PET-OMat, in a supercell of 84 atoms that repeats every 9.2 Å, with the crystal's lattice held. The vacancy is made by removing O²⁻, against a uniform background charge.", "The remaining notes are on the crystal's structure and ground state.", "r²SCAN+U can choose the wrong magnetic order, or give one to a crystal that really has none.", "A U can give moments to a compound with one d electron that really has none, as it does the metal SrVO₃, and VO₂, whose ions really pair."], "caution": "The crystal's structure or ground state is in some doubt; see the notes after the results.", "structure": {"cell": {"a": 3.094, "b": 10.025, "c": 9.986}, "sites": [["Ca", "4c", 0, 0.1142, 0.25], ["Ti", "8f", 0, 0.368, 0.0678], ["O", "4a", 0, 0, 0], ["O", "4c", 0, 0.4408, 0.25], ["O", "8f", 0, 0.2722, 0.6072]], "relaxed_in": "r²SCAN+U (U = 1.4 eV on Ti)", "starting_structure": "a measured one from the Crystallography Open Database"}, "values": {"barrier_eV": null}, "ground_state": {"method": "r²SCAN+U", "program": "dft", "energy_above_hull_meV_per_atom": 0, "magnetic_order": "antiferromagnetic"}, "notes_on_the_results": {"notes": ["No barrier is given, since with the charge of O as a simple ion, the vacancy's supercell has no gap left, so either that isn't its charge or the supercell is too small.", "As the potential relaxes it in this supercell, without DFT, the vacancy is lowest at O3. It is 0.03 eV higher at O1 and 0.53 eV higher at O2. In r²SCAN+U, O3 is the lowest, and O1 is 0.39 eV higher.", "Energies are counted from the vacancy's lowest form, and the potential's values, in the same supercell, are in brackets. Those come from structures that the potential relaxed and DFT didn't. The vacancy's hop calculated in r²SCAN+U is one from O3 to O3, of 3.09 Å along a, with its saddle at 2.27 eV (1.58).", "The potential's own energies, on structures that it relaxed and DFT didn't, give 1.58 eV in this supercell. Taken as they stand, DFT's give a path along a at 2.27 eV. That figure fails a check, so it may be far off, and doesn't count as a value.", "In the supercell the potential has 1.58 eV for the saddle that limits its own easiest path, and on the same structures, with no atom moved, a second potential, MACE-MPA-0, has 1.67 eV.", "The remaining notes are on the crystal's structure and ground state.", "Only estimates put some other structures of this formula higher, so one may still be lower. They rest on stored DFT results in the DFT code's r²SCAN+U+rVV10, shifted by a fit to the scale of the DFT code's r²SCAN+U. Only the shift depends on structures that a learned potential relaxed.", "The lowest calculated mixture of competing phases rests on the fitted energy of Ti, with which that metal's compounds are usually off by 0.1 eV for each of its atoms, and seldom by over 0.3. Alloys and other metal-rich compounds of Ti are left out in r²SCAN+U, and one of them might lower the mixture."]}, "run_times": {"this_property": ["The learned potential PET-OMat, relaxations and nudged elastic bands for a vacancy's hops (83 atoms, at least 9 paths, minima and saddles relaxed again with 251 atoms): 4.7 min on 16 vCPUs (AMD EPYC).", "The learned potential PET-OMat, finite-difference Hessian to precondition DFT's steps, 3 runs (83 atoms): 53 to 54 s each on 4 vCPUs (AMD EPYC), summing to 2.7 min.", "r²SCAN+U single point, 21 runs (83 atoms, 1 k-point, spin-polarised, charged cell): 63 s to 3.3 min each on 4 vCPUs (AMD EPYC), summing to 34 min.", "r²SCAN+U single point, 2 runs (83 atoms, 1 k-point, spin-polarised, charged cell): 5.1 to 5.5 min each on 4 vCPUs (AMD EPYC).", "Together these used 4.4 vCPU-hours."]}}